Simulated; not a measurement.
{"material": "amorphous Si₀.₈Hf₀.₂O₁.₇₁N₀.₁₉ on 4H-SiC", "family": "amorphous insulators on GaN and silicon carbide", "design": {"channel": "4H-SiC", "host": "Si", "guest": "Hf", "share": 0.2, "nitrogen": 0.1}, "what": "one periodic stack of amorphous Si₀.₈Hf₀.₂O₁.₇₁N₀.₁₉ and 4H-SiC(0001), with two interfaces", "formula": "Hf7C120H24N8O70Si148", "method": "Quenched from the melt with the learned potential PET-MAD, and partly relaxed in r²SCAN with the channel's inner planes held. The barriers use this stack's line-up, HSE06 edges for the channel, and dielectric-dependent PBE0 edges for the vibrating glass. The channel is two mirrored halves, whose backs are capped with hydrogen and face each other across a gap.", "check_against_measurements": {"summary": "Barriers for holes were compared with 18 photoemission values from three groups, mostly of simple oxides on GaN. A change of insulator within one group's values was 0.63 eV off, against 1.03 eV for predicting no change, but among the metal oxides alone it was hardly better than predicting no change. Barriers for electrons failed the same check (1.6 eV off, no better than no change), and oxynitrides, the interface's own dipole and the other properties are unchecked.", "properties": {"barrier for holes": {"bar": "missed, with an error in a change of 0.63 eV, where 0.5 was allowed and predicting no change gives 1.03", "least_change_taken_as_resolved": "0.65 eV"}}, "failed": {"barrier for electrons": "an error in a change of 1.63 eV, against a bar of 0.50 and 1.60 for predicting no change"}}, "known_limit": "Against 12 measured cases on GaN and SiC, ten of this method's conduction edges were within about 0.8 eV, as often high as low. MgO's was about 3 eV too low, and that of an oxide of Al and Ti 1.5 eV too high. So a change in the barrier for electrons between insulators was no better than predicting none.", "caveats": ["By our own rule, a cell is partly crystallised if its cations' strongest Bragg peak is over half a perfect crystal's. Glassy ones have 0.15 to 0.4 of it, and some lie between.", "The hybrid's gaps of these glasses can miss those of real films by about 2 eV either way. Silica's is 9.9 eV against a measured 8.9 (Afanas'ev and Stesmans, 2000), and MgO's barriers on GaN are 2.3 eV for holes and 0.1 for electrons, against a measured 1.2 and 2.8 (Supardan and colleagues, 2019)."], "against_photoemission": "This very pair wasn't compared. In the check's SiO₂ on 4H-SiC, the insulator's conduction edge over the channel's valence edge is 0.13 eV above one group's measured value, and the barrier for holes is 0.88 eV above one group's measured value. Nitrogen moves the valence edge, and this design may miss by another amount.", "quench_ps": 13.8, "partly_crystallised": false, "strongest_bragg_peak_of_the_cations": 0.266, "barriers_ev": {"electrons": 1.889, "holes": 2.532}, "r2scan_gap_at_one_k_point_ev": 2.715, "largest_force_left_ev_angstrom": 0.089, "structure_from_learned_potential": {"lattice_angstrom": [[9.228, 5.328, 0.0], [-9.228, 5.328, 0.0], [0.0, 0.0, 46.384]], "sites_fractional": [["Si", 0.003, 0.5023, 0.5905], ["Si", 0.1659, 0.8325, 0.5922], ["Si", 0.0046, 0.007, 0.5907], ["Si", 0.1715, 0.3426, 0.5925], ["Si", 0.3343, 0.6708, 0.5885], ["Si", 0.3348, 0.1701, 0.5898], ["Si", 0.4988, 0.5029, 0.589], ["Si", 0.6694, 0.8374, 0.5899], ["Si", 0.4957, 0.0042, 0.5906], ["Si", 0.6649, 0.3398, 0.5918], ["Si", 0.8327, 0.6739, 0.5911], ["Si", 0.8261, 0.1625, 0.5919], ["C", 0.1671, 0.6693, 0.5764], ["C", 0.329, 0.0008, 0.5772], ["C", 0.1697, 0.1745, 0.5779], ["C", 0.3333, 0.5036, 0.5759], ["C", 0.502, 0.8392, 0.5773], ["C", 0.5011, 0.3368, 0.5763], ["C", 0.6659, 0.6696, 0.5768], ["C", 0.8356, 0.0032, 0.5769], ["C", 0.6652, 0.1719, 0.5782], ["C", 0.8339, 0.5042, 0.5788], ["C", 0.0016, 0.8375, 0.578], ["C", 0.9979, 0.3308, 0.5791], ["Si", 0.1666, 0.6673, 0.5362], ["Si", 0.3321, 0.9997, 0.5366], ["Si", 0.1672, 0.1685, 0.5368], ["Si", 0.3328, 0.5, 0.5359], ["Si", 0.5004, 0.8345, 0.5364], ["Si", 0.5004, 0.3337, 0.5361], ["Si", 0.6666, 0.6672, 0.5362], ["Si", 0.834, 0.0008, 0.5364], ["Si", 0.6665, 0.168, 0.5369], ["Si", 0.8331, 0.5006, 0.5371], ["Si", 0.0005, 0.8341, 0.5369], ["Si", 0.9997, 0.3322, 0.5373], ["C", 0.1667, 0.5, 0.5231], ["C", 0.3333, 0.8333, 0.5231], ["C", 0.1667, 1.0, 0.5231], ["C", 0.3333, 0.3333, 0.5231], ["C", 0.5, 0.6667, 0.5231], ["C", 0.5, 0.1667, 0.5231], ["C", 0.6667, 0.5, 0.5231], ["C", 0.8333, 0.8333, 0.5231], ["C", 0.6667, 1.0, 0.5231], ["C", 0.8333, 0.3333, 0.5231], ["C", 0.0, 0.6667, 0.5231], ["C", 0.0, 0.1667, 0.5231], ["Si", 0.1667, 0.5, 0.4822], ["Si", 0.3333, 0.8333, 0.4822], ["Si", 0.1667, 1.0, 0.4822], ["Si", 0.3333, 0.3333, 0.4822], ["Si", 0.5, 0.6667, 0.4822], ["Si", 0.5, 0.1667, 0.4822], ["Si", 0.6667, 0.5, 0.4822], ["Si", 0.8333, 0.8333, 0.4822], ["Si", 0.6667, 1.0, 0.4822], ["Si", 0.8333, 0.3333, 0.4822], ["Si", 0.0, 0.6667, 0.4822], ["Si", 0.0, 0.1667, 0.4822], ["C", 0.1667, 0.6667, 0.4686], ["C", 0.3333, 0.0, 0.4686], ["C", 0.1667, 0.1667, 0.4686], ["C", 0.3333, 0.5, 0.4686], ["C", 0.5, 0.8333, 0.4686], ["C", 0.5, 0.3333, 0.4686], ["C", 0.6667, 0.6667, 0.4686], ["C", 0.8333, 0.0, 0.4686], ["C", 0.6667, 0.1667, 0.4686], ["C", 0.8333, 0.5, 0.4686], ["C", 0.0, 0.8333, 0.4686], ["C", 0.0, 0.3333, 0.4686], ["Si", 0.1667, 0.6667, 0.4279], ["Si", 0.3333, 0.0, 0.4279], ["Si", 0.1667, 0.1667, 0.4279], ["Si", 0.3333, 0.5, 0.4279], ["Si", 0.5, 0.8333, 0.4279], ["Si", 0.5, 0.3333, 0.4279], ["Si", 0.6667, 0.6667, 0.4279], ["Si", 0.8333, 0.0, 0.4279], ["Si", 0.6667, 0.1667, 0.4279], ["Si", 0.8333, 0.5, 0.4279], ["Si", 0.0, 0.8333, 0.4279], ["Si", 0.0, 0.3333, 0.4279], ["C", 1.0, 0.5, 0.4145], ["C", 0.1667, 0.8333, 0.4145], ["C", 0.0, 0.0, 0.4145], ["C", 0.1667, 0.3333, 0.4145], ["C", 0.3333, 0.6667, 0.4145], ["C", 0.3333, 0.1667, 0.4145], ["C", 0.5, 0.5, 0.4145], ["C", 0.6667, 0.8333, 0.4145], ["C", 0.5, 1.0, 0.4145], ["C", 0.6667, 0.3333, 0.4145], ["C", 0.8333, 0.6667, 0.4145], ["C", 0.8333, 0.1667, 0.4145], ["Si", 1.0, 0.5, 0.3737], ["Si", 0.1667, 0.8333, 0.3737], ["Si", 0.0, 0.0, 0.3737], ["Si", 0.1667, 0.3333, 0.3737], ["Si", 0.3333, 0.6667, 0.3737], ["Si", 0.3333, 0.1667, 0.3737], ["Si", 0.5, 0.5, 0.3737], ["Si", 0.6667, 0.8333, 0.3737], ["Si", 0.5, 1.0, 0.3737], ["Si", 0.6667, 0.3333, 0.3737], ["Si", 0.8333, 0.6667, 0.3737], ["Si", 0.8333, 0.1667, 0.3737], ["C", 0.1667, 0.6667, 0.3601], ["C", 0.3333, 0.0, 0.3601], ["C", 0.1667, 0.1667, 0.3601], ["C", 0.3333, 0.5, 0.3601], ["C", 0.5, 0.8333, 0.3601], ["C", 0.5, 0.3333, 0.3601], ["C", 0.6667, 0.6667, 0.3601], ["C", 0.8333, 0.0, 0.3601], ["C", 0.6667, 0.1667, 0.3601], ["C", 0.8333, 0.5, 0.3601], ["C", 0.0, 0.8333, 0.3601], ["C", 0.0, 0.3333, 0.3601], ["H", 0.1667, 0.6667, 0.337], ["H", 0.3333, 0.0, 0.337], ["H", 0.1667, 0.1667, 0.337], ["H", 0.3333, 0.5, 0.337], ["H", 0.5, 0.8333, 0.337], ["H", 0.5, 0.3333, 0.337], ["H", 0.6667, 0.6667, 0.337], ["H", 0.8333, 0.0, 0.337], ["H", 0.6667, 0.1667, 0.337], ["H", 0.8333, 0.5, 0.337], ["H", 0.0, 0.8333, 0.337], ["H", 0.0, 0.3333, 0.337], ["Si", 0.0013, 0.503, 0.0003], ["Si", 0.163, 0.8295, 0.998], ["Si", 0.999, 0.0011, 0.9997], ["Si", 0.159, 0.3246, 0.9992], ["Si", 0.332, 0.6659, 0.0022], ["Si", 0.3354, 0.1713, 0.9998], ["Si", 0.5003, 0.501, 0.0014], ["Si", 0.6673, 0.8343, 0.0013], ["Si", 0.5086, 0.0048, 0.9964], ["Si", 0.6674, 0.3365, 0.9991], ["Si", 0.8269, 0.6643, 0.9999], ["Si", 0.8313, 0.1694, 0.002], ["C", 0.1661, 0.6685, 0.0142], ["C", 0.3341, 0.9991, 0.0101], ["C", 0.1656, 0.1647, 0.014], ["C", 0.3291, 0.4945, 0.013], ["C", 0.5007, 0.8357, 0.0131], ["C", 0.5021, 0.3359, 0.0139], ["C", 0.6652, 0.667, 0.0148], ["C", 0.8331, 0.0011, 0.014], ["C", 0.6647, 0.1698, 0.0138], ["C", 0.8337, 0.502, 0.0132], ["C", 0.9972, 0.8319, 0.012], ["C", 0.0009, 0.3361, 0.0136], ["Si", 0.1663, 0.6673, 0.0546], ["Si", 0.3337, 0.9995, 0.0529], ["Si", 0.1664, 0.1664, 0.0543], ["Si", 0.3321, 0.4982, 0.0543], ["Si", 0.5004, 0.8347, 0.0541], ["Si", 0.5006, 0.3337, 0.0544], ["Si", 0.6666, 0.6666, 0.0549], ["Si", 0.8334, 0.0, 0.0545], ["Si", 0.6655, 0.1671, 0.0541], ["Si", 0.8332, 0.5002, 0.0541], ["Si", 0.9997, 0.8331, 0.0537], ["Si", 0.0007, 0.3342, 0.0543], ["C", 0.1667, 0.5, 0.0677], ["C", 0.3333, 0.8333, 0.0677], ["C", 0.1667, 1.0, 0.0677], ["C", 0.3333, 0.3333, 0.0677], ["C", 0.5, 0.6667, 0.0677], ["C", 0.5, 0.1667, 0.0677], ["C", 0.6667, 0.5, 0.0677], ["C", 0.8333, 0.8333, 0.0677], ["C", 0.6667, 1.0, 0.0677], ["C", 0.8333, 0.3333, 0.0677], ["C", 0.0, 0.6667, 0.0677], ["C", 0.0, 0.1667, 0.0677], ["Si", 0.1667, 0.5, 0.1086], ["Si", 0.3333, 0.8333, 0.1086], ["Si", 0.1667, 1.0, 0.1086], ["Si", 0.3333, 0.3333, 0.1086], ["Si", 0.5, 0.6667, 0.1086], ["Si", 0.5, 0.1667, 0.1086], ["Si", 0.6667, 0.5, 0.1086], ["Si", 0.8333, 0.8333, 0.1086], ["Si", 0.6667, 1.0, 0.1086], ["Si", 0.8333, 0.3333, 0.1086], ["Si", 0.0, 0.6667, 0.1086], ["Si", 0.0, 0.1667, 0.1086], ["C", 0.1667, 0.6667, 0.1222], ["C", 0.3333, 0.0, 0.1222], ["C", 0.1667, 0.1667, 0.1222], ["C", 0.3333, 0.5, 0.1222], ["C", 0.5, 0.8333, 0.1222], ["C", 0.5, 0.3333, 0.1222], ["C", 0.6667, 0.6667, 0.1222], ["C", 0.8333, 0.0, 0.1222], ["C", 0.6667, 0.1667, 0.1222], ["C", 0.8333, 0.5, 0.1222], ["C", 0.0, 0.8333, 0.1222], ["C", 0.0, 0.3333, 0.1222], ["Si", 0.1667, 0.6667, 0.1629], ["Si", 0.3333, 0.0, 0.1629], ["Si", 0.1667, 0.1667, 0.1629], ["Si", 0.3333, 0.5, 0.1629], ["Si", 0.5, 0.8333, 0.1629], ["Si", 0.5, 0.3333, 0.1629], ["Si", 0.6667, 0.6667, 0.1629], ["Si", 0.8333, 0.0, 0.1629], ["Si", 0.6667, 0.1667, 0.1629], ["Si", 0.8333, 0.5, 0.1629], ["Si", 0.0, 0.8333, 0.1629], ["Si", 0.0, 0.3333, 0.1629], ["C", 1.0, 0.5, 0.1763], ["C", 0.1667, 0.8333, 0.1763], ["C", 0.0, 0.0, 0.1763], ["C", 0.1667, 0.3333, 0.1763], ["C", 0.3333, 0.6667, 0.1763], ["C", 0.3333, 0.1667, 0.1763], ["C", 0.5, 0.5, 0.1763], ["C", 0.6667, 0.8333, 0.1763], ["C", 0.5, 1.0, 0.1763], ["C", 0.6667, 0.3333, 0.1763], ["C", 0.8333, 0.6667, 0.1763], ["C", 0.8333, 0.1667, 0.1763], ["Si", 1.0, 0.5, 0.2171], ["Si", 0.1667, 0.8333, 0.2171], ["Si", 0.0, 0.0, 0.2171], ["Si", 0.1667, 0.3333, 0.2171], ["Si", 0.3333, 0.6667, 0.2171], ["Si", 0.3333, 0.1667, 0.2171], ["Si", 0.5, 0.5, 0.2171], ["Si", 0.6667, 0.8333, 0.2171], ["Si", 0.5, 1.0, 0.2171], ["Si", 0.6667, 0.3333, 0.2171], ["Si", 0.8333, 0.6667, 0.2171], ["Si", 0.8333, 0.1667, 0.2171], ["C", 0.1667, 0.6667, 0.2307], ["C", 0.3333, 0.0, 0.2307], ["C", 0.1667, 0.1667, 0.2307], ["C", 0.3333, 0.5, 0.2307], ["C", 0.5, 0.8333, 0.2307], ["C", 0.5, 0.3333, 0.2307], ["C", 0.6667, 0.6667, 0.2307], ["C", 0.8333, 0.0, 0.2307], ["C", 0.6667, 0.1667, 0.2307], ["C", 0.8333, 0.5, 0.2307], ["C", 0.0, 0.8333, 0.2307], ["C", 0.0, 0.3333, 0.2307], ["H", 0.1667, 0.6667, 0.2538], ["H", 0.3333, 0.0, 0.2538], ["H", 0.1667, 0.1667, 0.2538], ["H", 0.3333, 0.5, 0.2538], ["H", 0.5, 0.8333, 0.2538], ["H", 0.5, 0.3333, 0.2538], ["H", 0.6667, 0.6667, 0.2538], ["H", 0.8333, 0.0, 0.2538], ["H", 0.6667, 0.1667, 0.2538], ["H", 0.8333, 0.5, 0.2538], ["H", 0.0, 0.8333, 0.2538], ["H", 0.0, 0.3333, 0.2538], ["O", 0.0063, 0.5192, 0.9649], ["Si", 0.3132, 0.1978, 0.6935], ["Si", 0.4499, 0.7599, 0.6835], ["O", 0.1411, 0.2942, 0.9634], ["Si", 0.6588, 0.6756, 0.9499], ["O", 0.4551, 0.1297, 0.7601], ["Si", 0.0408, 0.142, 0.9417], ["N", 0.864, 0.3851, 0.7143], ["O", 0.0193, 0.5053, 0.6248], ["O", 0.2408, 0.6701, 0.8397], ["O", 0.1702, 0.1724, 0.9193], ["O", 0.5124, 0.789, 0.7166], ["O", 0.8186, 0.3196, 0.9197], ["Hf", 0.1022, 0.6447, 0.6564], ["Si", 0.355, 0.967, 0.7743], ["O", 0.7052, 0.4878, 0.7192], ["O", 0.3545, 0.1872, 0.6252], ["O", 0.3152, 0.4916, 0.9239], ["Hf", 0.7176, 0.1016, 0.9324], ["O", 0.9854, 0.0256, 0.7365], ["O", 0.1176, 0.4943, 0.7971], ["Si", 0.0141, 0.019, 0.6605], ["N", 0.4372, 0.8727, 0.768], ["Hf", 0.3493, 0.33, 0.9343], ["O", 0.1172, 0.507, 0.683], ["N", 0.4818, 0.4888, 0.6264], ["O", 0.0298, 0.2597, 0.7104], ["O", 0.6839, 0.8491, 0.625], ["O", 0.7105, 0.9003, 0.7591], ["Si", 0.163, 0.4431, 0.7684], ["O", 0.122, 0.5024, 0.7399], ["O", 0.817, 0.1916, 0.8624], ["Si", 0.5562, 0.248, 0.8845], ["O", 0.4367, 0.6487, 0.873], ["N", 0.6483, 0.6578, 0.9145], ["O", 0.9199, 0.8316, 0.7765], ["O", 0.1642, 0.8154, 0.6271], ["O", 0.5855, 0.1136, 0.8941], ["O", 0.3434, 0.9981, 0.8091], ["Hf", 0.4482, 0.0233, 0.6663], ["O", 0.201, 0.378, 0.6281], ["N", 0.4771, 0.3168, 0.6758], ["Hf", 0.7213, 0.3758, 0.6818], ["O", 0.1605, 0.1457, 0.675], ["O", 0.4045, 0.5995, 0.6714], ["O", 0.0005, 0.0096, 0.9645], ["O", 0.715, 0.394, 0.8798], ["O", 0.5453, 0.0188, 0.962], ["O", 0.9774, 0.857, 0.6696], ["Si", 0.8273, 0.4718, 0.7399], ["O", 0.9563, 0.4999, 0.8415], ["Si", 0.0301, 0.7658, 0.7737], ["Si", 0.7322, 0.9842, 0.6473], ["Si", 0.6659, 0.6153, 0.7112], ["O", 0.7928, 0.6525, 0.9638], ["Si", 0.402, 0.4151, 0.7456], ["O", 0.7919, 0.1294, 0.6269], ["O", 0.4449, 0.1811, 0.8577], ["O", 0.3337, 0.493, 0.7656], ["O", 0.1874, 0.8904, 0.7622], ["O", 0.3224, 0.0509, 0.6947], ["O", 0.8219, 0.6913, 0.6255], ["O", 0.5148, 0.522, 0.9652], ["Si", 0.0873, 0.5917, 0.8201], ["O", 0.0852, 0.2663, 0.7657], ["O", 0.32, 0.6569, 0.9678], ["O", 0.1347, 0.4512, 0.8766], ["Si", 0.0943, 0.1983, 0.7345], ["Si", 0.4833, 0.3389, 0.64], ["Si", 0.5749, 0.7528, 0.8979], ["Hf", 0.9131, 0.3835, 0.8774], ["Si", 0.0332, 0.4136, 0.7107], ["O", 0.6733, 0.3547, 0.964], ["O", 0.5607, 0.0263, 0.8403], ["Si", 0.0704, 0.6556, 0.9421], ["O", 0.3475, 0.2041, 0.9658], ["N", 0.673, 0.9212, 0.8858], ["Si", 0.352, 0.5257, 0.6393], ["O", 0.8342, 0.1743, 0.9678], ["O", 0.6399, 0.3513, 0.628], ["O", 0.6713, 0.8184, 0.9658], ["O", 0.7332, 0.3655, 0.7658], ["O", 0.6929, 0.6517, 0.677], ["N", 0.895, 0.5756, 0.6685], ["O", 0.0587, 0.709, 0.804], ["Si", 0.8471, 0.6972, 0.6599], ["O", 0.8651, 0.0199, 0.6688], ["O", 0.3384, 0.6582, 0.624], ["Si", 0.8527, 0.8835, 0.7507], ["Si", 0.6594, 0.0466, 0.8687], ["O", 0.5047, 0.3092, 0.9116], ["Si", 0.2728, 0.5908, 0.8656], ["Si", 0.4772, 0.11, 0.8291], ["O", 0.7847, 0.758, 0.7269], ["Si", 0.3265, 0.6394, 0.934], ["O", 0.6442, 0.168, 0.6766], ["O", 0.5034, 0.3895, 0.768], ["O", 0.3232, 0.7997, 0.6777], ["O", 0.9049, 0.1112, 0.9223], ["O", 0.02, 0.0265, 0.6255], ["O", 0.9416, 0.6188, 0.9193], ["Hf", 0.7407, 0.459, 0.9267], ["O", 0.4824, 0.0076, 0.6251], ["O", 0.5036, 0.543, 0.7229], ["N", 0.2777, 0.2624, 0.7261], ["O", 0.1387, 0.8011, 0.9625], ["Si", 0.5649, 0.2822, 0.7757], ["O", 0.1938, 0.6571, 0.9209], ["O", 0.9485, 0.6285, 0.7517], ["Si", 0.5486, 0.8549, 0.7487], ["O", 0.5821, 0.9075, 0.6675], ["O", 0.5746, 0.2527, 0.8095], ["O", 0.4743, 0.7739, 0.9225]]}, "structure_after_r2scan": {"lattice_angstrom": [[9.228, 5.328, 0.0], [-9.228, 5.328, 0.0], [0.0, 0.0, 46.384]], "sites_fractional": [["Si", 0.0029, 0.499, 0.5903], ["Si", 0.1664, 0.8293, 0.5923], ["Si", 0.0047, 0.0034, 0.5907], ["Si", 0.171, 0.3386, 0.5923], ["Si", 0.3344, 0.6671, 0.5888], ["Si", 0.3348, 0.1669, 0.5896], ["Si", 0.4992, 0.4991, 0.5892], ["Si", 0.67, 0.8348, 0.5899], ["Si", 0.4961, 0.0008, 0.5907], ["Si", 0.6658, 0.3368, 0.5915], ["Si", 0.8332, 0.6706, 0.5911], ["Si", 0.8271, 0.1597, 0.5918], ["C", 0.1678, 0.6664, 0.5765], ["C", 0.3298, 0.9981, 0.5773], ["C", 0.1696, 0.1712, 0.5779], ["C", 0.3338, 0.5009, 0.576], ["C", 0.5019, 0.8359, 0.5775], ["C", 0.5015, 0.3339, 0.5762], ["C", 0.6662, 0.6668, 0.577], ["C", 0.8361, 0.0006, 0.5769], ["C", 0.6659, 0.169, 0.5783], ["C", 0.8344, 0.5019, 0.5786], ["C", 0.0018, 0.8346, 0.5781], ["C", 0.9979, 0.328, 0.5788], ["Si", 0.1669, 0.6669, 0.5363], ["Si", 0.332, 0.9991, 0.5366], ["Si", 0.1671, 0.1679, 0.5368], ["Si", 0.333, 0.4996, 0.536], ["Si", 0.5003, 0.8338, 0.5365], ["Si", 0.5005, 0.3334, 0.5361], ["Si", 0.6665, 0.6667, 0.5364], ["Si", 0.8342, 0.0003, 0.5365], ["Si", 0.6666, 0.1675, 0.537], ["Si", 0.8332, 0.5002, 0.5371], ["Si", 0.0006, 0.8335, 0.537], ["Si", 0.9996, 0.3315, 0.5372], ["C", 0.1667, 0.5, 0.5231], ["C", 0.3333, 0.8333, 0.5231], ["C", 0.1667, 1.0, 0.5231], ["C", 0.3333, 0.3333, 0.5231], ["C", 0.5, 0.6667, 0.5231], ["C", 0.5, 0.1667, 0.5231], ["C", 0.6667, 0.5, 0.5231], ["C", 0.8333, 0.8333, 0.5231], ["C", 0.6667, 1.0, 0.5231], ["C", 0.8333, 0.3333, 0.5231], ["C", 0.0, 0.6667, 0.5231], ["C", 0.0, 0.1667, 0.5231], ["Si", 0.1667, 0.5, 0.4822], ["Si", 0.3333, 0.8333, 0.4822], ["Si", 0.1667, 1.0, 0.4822], ["Si", 0.3333, 0.3333, 0.4822], ["Si", 0.5, 0.6667, 0.4822], ["Si", 0.5, 0.1667, 0.4822], ["Si", 0.6667, 0.5, 0.4822], ["Si", 0.8333, 0.8333, 0.4822], ["Si", 0.6667, 1.0, 0.4822], ["Si", 0.8333, 0.3333, 0.4822], ["Si", 0.0, 0.6667, 0.4822], ["Si", 0.0, 0.1667, 0.4822], ["C", 0.1667, 0.6667, 0.4686], ["C", 0.3333, 0.0, 0.4686], ["C", 0.1667, 0.1667, 0.4686], ["C", 0.3333, 0.5, 0.4686], ["C", 0.5, 0.8333, 0.4686], ["C", 0.5, 0.3333, 0.4686], ["C", 0.6667, 0.6667, 0.4686], ["C", 0.8333, 0.0, 0.4686], ["C", 0.6667, 0.1667, 0.4686], ["C", 0.8333, 0.5, 0.4686], ["C", 0.0, 0.8333, 0.4686], ["C", 0.0, 0.3333, 0.4686], ["Si", 0.1667, 0.6667, 0.4279], ["Si", 0.3333, 0.0, 0.4279], ["Si", 0.1667, 0.1667, 0.4279], ["Si", 0.3333, 0.5, 0.4279], ["Si", 0.5, 0.8333, 0.4279], ["Si", 0.5, 0.3333, 0.4279], ["Si", 0.6667, 0.6667, 0.4279], ["Si", 0.8333, 0.0, 0.4279], ["Si", 0.6667, 0.1667, 0.4279], ["Si", 0.8333, 0.5, 0.4279], ["Si", 0.0, 0.8333, 0.4279], ["Si", 0.0, 0.3333, 0.4279], ["C", 1.0, 0.5, 0.4145], ["C", 0.1667, 0.8333, 0.4145], ["C", 0.0, 0.0, 0.4145], ["C", 0.1667, 0.3333, 0.4145], ["C", 0.3333, 0.6667, 0.4145], ["C", 0.3333, 0.1667, 0.4145], ["C", 0.5, 0.5, 0.4145], ["C", 0.6667, 0.8333, 0.4145], ["C", 0.5, 1.0, 0.4145], ["C", 0.6667, 0.3333, 0.4145], ["C", 0.8333, 0.6667, 0.4145], ["C", 0.8333, 0.1667, 0.4145], ["Si", 1.0, 0.5, 0.3737], ["Si", 0.1667, 0.8333, 0.3737], ["Si", 0.0, 0.0, 0.3737], ["Si", 0.1667, 0.3333, 0.3737], ["Si", 0.3333, 0.6667, 0.3737], ["Si", 0.3333, 0.1667, 0.3737], ["Si", 0.5, 0.5, 0.3737], ["Si", 0.6667, 0.8333, 0.3737], ["Si", 0.5, 1.0, 0.3737], ["Si", 0.6667, 0.3333, 0.3737], ["Si", 0.8333, 0.6667, 0.3737], ["Si", 0.8333, 0.1667, 0.3737], ["C", 0.1667, 0.6667, 0.3601], ["C", 0.3333, 0.0, 0.3601], ["C", 0.1667, 0.1667, 0.3601], ["C", 0.3333, 0.5, 0.3601], ["C", 0.5, 0.8333, 0.3601], ["C", 0.5, 0.3333, 0.3601], ["C", 0.6667, 0.6667, 0.3601], ["C", 0.8333, 0.0, 0.3601], ["C", 0.6667, 0.1667, 0.3601], ["C", 0.8333, 0.5, 0.3601], ["C", 0.0, 0.8333, 0.3601], ["C", 0.0, 0.3333, 0.3601], ["H", 0.1667, 0.6667, 0.337], ["H", 0.3333, 0.0, 0.337], ["H", 0.1667, 0.1667, 0.337], ["H", 0.3333, 0.5, 0.337], ["H", 0.5, 0.8333, 0.337], ["H", 0.5, 0.3333, 0.337], ["H", 0.6667, 0.6667, 0.337], ["H", 0.8333, 0.0, 0.337], ["H", 0.6667, 0.1667, 0.337], ["H", 0.8333, 0.5, 0.337], ["H", 0.0, 0.8333, 0.337], ["H", 0.0, 0.3333, 0.337], ["Si", 0.0014, 0.5007, 0.0005], ["Si", 0.1621, 0.827, 0.998], ["Si", 0.9991, 0.9993, 0.0], ["Si", 0.1578, 0.3225, 0.9995], ["Si", 0.3322, 0.6647, 0.0018], ["Si", 0.3343, 0.1692, 0.9999], ["Si", 0.4983, 0.4985, 0.0019], ["Si", 0.6661, 0.8312, 0.001], ["Si", 0.5074, 0.0021, 0.9969], ["Si", 0.667, 0.3353, 0.9987], ["Si", 0.8269, 0.6625, 0.0002], ["Si", 0.8311, 0.1687, 0.0024], ["C", 0.1666, 0.6668, 0.0141], ["C", 0.3331, 0.9973, 0.0101], ["C", 0.1653, 0.1631, 0.0142], ["C", 0.328, 0.4935, 0.013], ["C", 0.5005, 0.8335, 0.0132], ["C", 0.5014, 0.3338, 0.0139], ["C", 0.6645, 0.6652, 0.0149], ["C", 0.8322, 0.9991, 0.0137], ["C", 0.6639, 0.1685, 0.0138], ["C", 0.8336, 0.5001, 0.0131], ["C", 0.9969, 0.8304, 0.0121], ["C", 0.0004, 0.3345, 0.0141], ["Si", 0.1665, 0.6671, 0.0544], ["Si", 0.3334, 0.999, 0.0529], ["Si", 0.1664, 0.1661, 0.0543], ["Si", 0.3316, 0.4978, 0.0542], ["Si", 0.5004, 0.8343, 0.054], ["Si", 0.5007, 0.3333, 0.0543], ["Si", 0.6664, 0.6664, 0.0549], ["Si", 0.833, 0.9994, 0.0544], ["Si", 0.6653, 0.1671, 0.0541], ["Si", 0.8331, 0.4997, 0.054], ["Si", 0.9996, 0.8327, 0.0537], ["Si", 0.0007, 0.3341, 0.0545], ["C", 0.1667, 0.5, 0.0677], ["C", 0.3333, 0.8333, 0.0677], ["C", 0.1667, 1.0, 0.0677], ["C", 0.3333, 0.3333, 0.0677], ["C", 0.5, 0.6667, 0.0677], ["C", 0.5, 0.1667, 0.0677], ["C", 0.6667, 0.5, 0.0677], ["C", 0.8333, 0.8333, 0.0677], ["C", 0.6667, 1.0, 0.0677], ["C", 0.8333, 0.3333, 0.0677], ["C", 0.0, 0.6667, 0.0677], ["C", 0.0, 0.1667, 0.0677], ["Si", 0.1667, 0.5, 0.1086], ["Si", 0.3333, 0.8333, 0.1086], ["Si", 0.1667, 1.0, 0.1086], ["Si", 0.3333, 0.3333, 0.1086], ["Si", 0.5, 0.6667, 0.1086], ["Si", 0.5, 0.1667, 0.1086], ["Si", 0.6667, 0.5, 0.1086], ["Si", 0.8333, 0.8333, 0.1086], ["Si", 0.6667, 1.0, 0.1086], ["Si", 0.8333, 0.3333, 0.1086], ["Si", 0.0, 0.6667, 0.1086], ["Si", 0.0, 0.1667, 0.1086], ["C", 0.1667, 0.6667, 0.1222], ["C", 0.3333, 0.0, 0.1222], ["C", 0.1667, 0.1667, 0.1222], ["C", 0.3333, 0.5, 0.1222], ["C", 0.5, 0.8333, 0.1222], ["C", 0.5, 0.3333, 0.1222], ["C", 0.6667, 0.6667, 0.1222], ["C", 0.8333, 0.0, 0.1222], ["C", 0.6667, 0.1667, 0.1222], ["C", 0.8333, 0.5, 0.1222], ["C", 0.0, 0.8333, 0.1222], ["C", 0.0, 0.3333, 0.1222], ["Si", 0.1667, 0.6667, 0.1629], ["Si", 0.3333, 0.0, 0.1629], ["Si", 0.1667, 0.1667, 0.1629], ["Si", 0.3333, 0.5, 0.1629], ["Si", 0.5, 0.8333, 0.1629], ["Si", 0.5, 0.3333, 0.1629], ["Si", 0.6667, 0.6667, 0.1629], ["Si", 0.8333, 0.0, 0.1629], ["Si", 0.6667, 0.1667, 0.1629], ["Si", 0.8333, 0.5, 0.1629], ["Si", 0.0, 0.8333, 0.1629], ["Si", 0.0, 0.3333, 0.1629], ["C", 1.0, 0.5, 0.1763], ["C", 0.1667, 0.8333, 0.1763], ["C", 0.0, 0.0, 0.1763], ["C", 0.1667, 0.3333, 0.1763], ["C", 0.3333, 0.6667, 0.1763], ["C", 0.3333, 0.1667, 0.1763], ["C", 0.5, 0.5, 0.1763], ["C", 0.6667, 0.8333, 0.1763], ["C", 0.5, 1.0, 0.1763], ["C", 0.6667, 0.3333, 0.1763], ["C", 0.8333, 0.6667, 0.1763], ["C", 0.8333, 0.1667, 0.1763], ["Si", 1.0, 0.5, 0.2171], ["Si", 0.1667, 0.8333, 0.2171], ["Si", 0.0, 0.0, 0.2171], ["Si", 0.1667, 0.3333, 0.2171], ["Si", 0.3333, 0.6667, 0.2171], ["Si", 0.3333, 0.1667, 0.2171], ["Si", 0.5, 0.5, 0.2171], ["Si", 0.6667, 0.8333, 0.2171], ["Si", 0.5, 1.0, 0.2171], ["Si", 0.6667, 0.3333, 0.2171], ["Si", 0.8333, 0.6667, 0.2171], ["Si", 0.8333, 0.1667, 0.2171], ["C", 0.1667, 0.6667, 0.2307], ["C", 0.3333, 0.0, 0.2307], ["C", 0.1667, 0.1667, 0.2307], ["C", 0.3333, 0.5, 0.2307], ["C", 0.5, 0.8333, 0.2307], ["C", 0.5, 0.3333, 0.2307], ["C", 0.6667, 0.6667, 0.2307], ["C", 0.8333, 0.0, 0.2307], ["C", 0.6667, 0.1667, 0.2307], ["C", 0.8333, 0.5, 0.2307], ["C", 0.0, 0.8333, 0.2307], ["C", 0.0, 0.3333, 0.2307], ["H", 0.1667, 0.6667, 0.2538], ["H", 0.3333, 0.0, 0.2538], ["H", 0.1667, 0.1667, 0.2538], ["H", 0.3333, 0.5, 0.2538], ["H", 0.5, 0.8333, 0.2538], ["H", 0.5, 0.3333, 0.2538], ["H", 0.6667, 0.6667, 0.2538], ["H", 0.8333, 0.0, 0.2538], ["H", 0.6667, 0.1667, 0.2538], ["H", 0.8333, 0.5, 0.2538], ["H", 0.0, 0.8333, 0.2538], ["H", 0.0, 0.3333, 0.2538], ["O", 0.0099, 0.5142, 0.9652], ["Si", 0.3167, 0.1834, 0.6932], ["Si", 0.4552, 0.7505, 0.6837], ["O", 0.1362, 0.289, 0.964], ["Si", 0.6559, 0.6653, 0.9505], ["O", 0.4567, 0.1008, 0.7598], ["Si", 0.0416, 0.139, 0.9422], ["N", 0.8721, 0.3715, 0.7128], ["O", 0.0198, 0.4983, 0.6246], ["O", 0.239, 0.6387, 0.8389], ["O", 0.1703, 0.1692, 0.9197], ["O", 0.5199, 0.7762, 0.7165], ["O", 0.8173, 0.3134, 0.9195], ["Hf", 0.1103, 0.6371, 0.6557], ["Si", 0.3581, 0.939, 0.7745], ["O", 0.7064, 0.4653, 0.7191], ["O", 0.3553, 0.182, 0.625], ["O", 0.3118, 0.4804, 0.9249], ["Hf", 0.7188, 0.1017, 0.9341], ["O", 0.9897, 0.007, 0.7351], ["O", 0.1138, 0.4722, 0.7954], ["Si", 0.0153, 0.0095, 0.6603], ["N", 0.4427, 0.8459, 0.7694], ["Hf", 0.3546, 0.3223, 0.9336], ["O", 0.1227, 0.493, 0.6811], ["N", 0.4804, 0.4806, 0.6266], ["O", 0.0353, 0.2438, 0.7089], ["O", 0.6855, 0.8451, 0.6251], ["O", 0.7177, 0.8787, 0.7588], ["Si", 0.1647, 0.4226, 0.7673], ["O", 0.1336, 0.4859, 0.7381], ["O", 0.8199, 0.1671, 0.8629], ["Si", 0.5565, 0.2248, 0.8841], ["O", 0.4331, 0.6124, 0.8724], ["N", 0.6417, 0.6294, 0.9152], ["O", 0.929, 0.8143, 0.7758], ["O", 0.1661, 0.8097, 0.6272], ["O", 0.5901, 0.0917, 0.8938], ["O", 0.3448, 0.9735, 0.809], ["Hf", 0.4545, 0.0142, 0.6666], ["O", 0.2001, 0.3709, 0.6281], ["N", 0.48, 0.302, 0.6756], ["Hf", 0.7292, 0.3675, 0.6804], ["O", 0.1641, 0.1314, 0.6748], ["O", 0.4082, 0.5902, 0.6716], ["O", 0.0017, 0.0063, 0.9648], ["O", 0.7123, 0.3734, 0.8786], ["O", 0.5451, 0.0146, 0.9625], ["O", 0.976, 0.8473, 0.6698], ["Si", 0.8293, 0.4469, 0.7395], ["O", 0.9544, 0.471, 0.8409], ["Si", 0.0331, 0.7414, 0.7738], ["Si", 0.7361, 0.9805, 0.6473], ["Si", 0.6697, 0.5949, 0.7115], ["O", 0.7923, 0.6486, 0.9642], ["Si", 0.4051, 0.3943, 0.7461], ["O", 0.7956, 0.1257, 0.627], ["O", 0.4446, 0.1549, 0.8575], ["O", 0.3345, 0.4668, 0.7668], ["O", 0.1918, 0.8596, 0.7619], ["O", 0.3276, 0.0378, 0.6951], ["O", 0.8219, 0.6822, 0.6257], ["O", 0.5119, 0.5158, 0.9657], ["Si", 0.0851, 0.5655, 0.8196], ["O", 0.082, 0.2461, 0.7644], ["O", 0.3296, 0.6618, 0.9673], ["O", 0.1307, 0.4286, 0.8777], ["Si", 0.0963, 0.1806, 0.7333], ["Si", 0.4843, 0.3315, 0.6399], ["Si", 0.573, 0.7254, 0.8962], ["Hf", 0.9096, 0.3586, 0.8772], ["Si", 0.0411, 0.3991, 0.709], ["O", 0.6718, 0.3527, 0.9634], ["O", 0.5652, 0.0062, 0.8398], ["Si", 0.0716, 0.6502, 0.9424], ["O", 0.346, 0.1998, 0.9658], ["N", 0.6741, 0.8852, 0.8813], ["Si", 0.3508, 0.5167, 0.6395], ["O", 0.8357, 0.1801, 0.9683], ["O", 0.6422, 0.3469, 0.6278], ["O", 0.6691, 0.811, 0.9653], ["O", 0.7331, 0.3339, 0.7643], ["O", 0.6945, 0.6289, 0.6772], ["N", 0.9052, 0.5692, 0.6686], ["O", 0.058, 0.6863, 0.8046], ["Si", 0.8513, 0.686, 0.6599], ["O", 0.8681, 0.0134, 0.6688], ["O", 0.3372, 0.6508, 0.6246], ["Si", 0.8605, 0.8646, 0.75], ["Si", 0.6625, 0.0191, 0.868], ["O", 0.501, 0.2856, 0.9107], ["Si", 0.2707, 0.5601, 0.8649], ["Si", 0.479, 0.0861, 0.8288], ["O", 0.7927, 0.7373, 0.7266], ["Si", 0.3275, 0.632, 0.9337], ["O", 0.6526, 0.16, 0.6756], ["O", 0.5053, 0.3624, 0.7675], ["O", 0.3285, 0.7904, 0.6783], ["O", 0.9008, 0.1027, 0.9234], ["O", 0.0213, 0.0198, 0.6255], ["O", 0.9404, 0.6129, 0.9201], ["Hf", 0.7389, 0.4559, 0.9255], ["O", 0.4843, 0.0007, 0.6253], ["O", 0.5098, 0.5274, 0.7244], ["N", 0.2807, 0.2461, 0.7259], ["O", 0.1374, 0.7957, 0.9626], ["Si", 0.5662, 0.2542, 0.775], ["O", 0.1947, 0.6512, 0.9213], ["O", 0.947, 0.6012, 0.7526], ["Si", 0.5552, 0.8347, 0.7492], ["O", 0.5867, 0.9, 0.668], ["O", 0.5756, 0.2283, 0.809], ["O", 0.4762, 0.7577, 0.92]]}, "definitions": "The barrier for holes is the channel's valence edge less the insulator's, and that for electrons is the insulator's conduction edge less the channel's. By our own rule, the glass's valence edge passes over one filled level for every 20 anions, which in oxides usually puts it 0.2 to 0.7 eV under the highest, and with nitrogen can put it further. Its conduction edge passes over up to as many empty levels that are spread over fewer than ten atoms.", "run_times": ["r²SCAN and HSE06 on the channel's crystal (8 atoms): 8 s on 16 vCPUs (Intel Xeon).", "melt, quench and vibrations of the glass with PET-MAD, 6 runs (116 atoms): 3,209 to 3,481 s each on 4 vCPUs (AMD EPYC).", "r²SCAN relaxation of the glass in the DFT code, 6 runs (116 atoms): 228 to 942 s each on 16 vCPUs (AMD EPYC, Intel Xeon).", "levels of the glass in the DFT code, once with HSE06 and twice with dielectric-dependent PBE0, 6 runs (116 atoms): 462 to 1,252 s each on 16 vCPUs (AMD EPYC, Intel Xeon).", "melt and quench of the insulator on the channel with PET-MAD, 10 runs (281 atoms): 629 to 1,725 s each on 16 vCPUs (AMD EPYC, Intel Xeon).", "r²SCAN relaxation of the stack in the DFT code, 10 runs (377 atoms): 152 to 531 s each on 16 vCPUs (AMD EPYC, Intel Xeon)."]}